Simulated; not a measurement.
{"formula": "CaO", "space_group": "Fm-3m", "property": "the optical frequencies, with the atoms that move in each", "method": {"name": "lattice dynamics at Γ, starting from the crystal as relaxed in vdW-DF2", "program": "VASP 6.6.1", "run_in": "vdW-DF2", "as_run": ["VASP calculated the vibrations at Γ from displacements in vdW-DF2, for the relaxed crystal."], "in_general": "The harmonic frequencies at the zone centre of the primitive cell are calculated in the ground state's own method and magnetic order, for a metal or an insulator. They leave out the longitudinal shift, anharmonicity and the rest of the zone, so they can't show that a crystal is stable. Against 15 or more crystals' measurements, r²SCAN's and HSE06's highest frequency was typically 2 or 3% off, more if soft. Our DFT code gives the force constants, or VASP the forces on displaced atoms, from which our own scripts take them. The scripts impose the crystal's symmetry and the acoustic sum rule, and find the modes."}, "notes": ["VASP calculated the vibrations at Γ from displacements in vdW-DF2, for the relaxed crystal."], "structure": {"cell": {"a": 4.877}, "sites": [["Ca", "4a", 0, 0, 0], ["O", "4b", 0.5, 0.5, 0.5]], "relaxed_in": "vdW-DF2", "starting_structure": "a measured one from the Crystallography Open Database"}, "values": {"lowest_optical_vibration_at_Γ_in_cm⁻¹": 263, "highest_vibration_at_Γ_without_the_longitudinal_shift_in_cm⁻¹": 263}, "notes_on_the_results": {"notes": ["Optical vibrations at Γ in cm⁻¹: 263 (×3). Its kinetic energy is 71% O and 29% Ca. In a polar crystal these are the transverse frequencies.", "Each element's frequency in cm⁻¹, if one of its atoms moved in every primitive cell, all in step, with the other atoms held, as a root mean square over sites and directions: Ca 141 and O 223. That leaves out the forces between an atom and its own copies, the nearest 3.4 Å away, so an atom that moved alone could be far faster. The root mean square of all the frequencies at Γ, with the three acoustic ones as zero, is 186 cm⁻¹."]}, "run_times": {"this_calculation": ["VASP, vdW-DF2 forces in one displaced cell for Γ phonons, 2 runs (2 atoms, 7×7×7 k-mesh): 17 to 25 s each on 16 vCPUs (AMD EPYC)."]}}